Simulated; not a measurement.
{"formula": "La2AlCrO6", "space_group": "C2/m", "property": "Bader charges", "method": {"name": "r²SCAN+U (U = 1 eV on Cr), with Bader's analysis of the density", "program": "our DFT code", "known_error": "In our tests on over 100 crystals, our DFT code's and VASP's mean charges of an element differed by 0.01 e in the median, and by about 0.3 e at most, in perchlorates, where our DFT code's match a calculation with all the electrons."}, "notes": ["A Bader charge is not an oxidation state: in a salt it's usually smaller, and in an alloy it also counts how the atoms share the space.", "Our own script averages the atoms' charges, and gives any maximum of the density on a bond between two like atoms of a non-metal or metalloid to those atoms.", "The remaining notes are on the crystal's structure and ground state.", "In our tests on oxides, the gap in r²SCAN with a U missed measured ones by 0.5 eV on average, and was about as often too wide as too narrow.", "r²SCAN+U can choose the wrong magnetic order, or give one to a crystal that really has none."], "caution": "The crystal's structure or ground state is in some doubt; see the notes after the results.", "values": {"mean_charges_e": {"La": 2.14, "Al": 2.59, "Cr": 1.86, "O": -1.46}, "mean_basin_volumes_Å3": {"La": 16.9, "Al": 3.1, "Cr": 7.3, "O": 11.5}}, "structure": {"cell": {"a": 9.405, "b": 5.421, "c": 5.466, "beta": 125.47}, "sites": [["La", "4i", 0.2501, 0, 0.7532], ["Al", "2a", 0, 0, 0], ["Cr", "2d", 0, 0.5, 0.5], ["O", "4i", 0.2449, 0, 0.304], ["O", "8j", 0.0312, 0.2455, 0.7866]], "relaxed_in": "r²SCAN+U (U = 1 eV on Cr)", "starting_structure": "a calculated one from the Alexandria database"}, "ground_state": {"method": "r²SCAN+U", "program": "our DFT code", "energy_above_hull_meV_per_atom": 5, "magnetic_order": "antiferromagnetic"}, "notes_on_the_results": {"notes": ["The remaining notes are on the crystal's structure and ground state.", "The crystal's relaxation began in space group P2_1/c with 20 atoms in the primitive cell, and ended within 0.03 Å of the higher symmetry of space group C2/m.", "In its magnetic order, a distortion shifts atoms by up to 0.01 Å, which is averaged out in the structure that is given."]}, "run_times": {"this_property": ["Our DFT code, r²SCAN+U single point with Bader charges (40 atoms, 96 k-points, spin-polarised): 83 s on 16 vCPUs (AMD EPYC)."]}}